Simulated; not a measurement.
{"formula": "NiCoMnS3", "space_group": "P2_1/m", "property": "relaxed structure and formation energy", "method": {"name": "r²SCAN+rVV10", "program": "dft", "known_error": "On layered crystals in our tests, it missed measured formation enthalpies by 0.08 eV per atom and volumes by 1.9% on average. Its competing phases and elements may have used any of our builds. Put on one zero, their energies agreed within 0.13 meV per atom in nine of ten, but about one magnetic run in fifty ended in another state."}, "notes": ["A learned potential took the relaxation's first steps, and DFT finished it. No distortion of lower symmetry was looked for, except any that an order of spins or orbitals brings, so the crystal may be unstable against one.", "The hull is built from a list of measured and predicted phases of these elements, in the same method. Most of those were relaxed by a learned potential and then loosely by DFT, which in a few left the potential's cell as it was.", "In our tests the cohesive energies of 22 transition metals missed by 0.4 eV per atom on average, and a compound carries its elements' errors in proportion.", "The states at the Fermi level are averaged over about 0.1 eV.", "A label such as S1 counts that element's sites, in the structure's order.", "Our list of phases has no other structure of this formula, so none was compared.", "Without a U, r²SCAN+rVV10 can turn an insulating sulfide or selenide with moments into a metal, as r²SCAN did GaV₄S₈ in our tests, though most such metals had no gap in HSE06 either.", "r²SCAN+rVV10 can give a metal moments that are too large, or that the real one lacks, and can choose the wrong order."], "caution": "Some of these results are doubtful; see the notes after them.", "structure": {"cell": {"a": 6.453, "b": 3.438, "c": 9.217, "beta": 99.8}, "sites": [["Ni", "2e", 0.0621, 0.25, 0.4173], ["Co", "2e", 0.6032, 0.25, 0.0832], ["Mn", "2e", 0.2349, 0.25, 0.7005], ["S", "2e", 0.5688, 0.25, 0.8382], ["S", "2e", 0.7314, 0.25, 0.4943], ["S", "2e", 0.937, 0.25, 0.1778]], "relaxed_in": "r²SCAN+rVV10", "before_relaxation": {"source": "a calculated one from the Open Quantum Materials Database", "space_group": "P2_1/m", "cell": {"a": 6.695, "b": 3.357, "c": 9.231, "beta": 103.03}, "sites": [["Ni", "2e", 0.0663, 0.25, 0.4205], ["Co", "2e", 0.6034, 0.25, 0.085], ["Mn", "2e", 0.226, 0.25, 0.7092], ["S", "2e", 0.5497, 0.25, 0.8384], ["S", "2e", 0.7341, 0.25, 0.4747], ["S", "2e", 0.9312, 0.25, 0.1805]]}}, "values": {"formation_energy_eV_per_atom": -0.537, "energy_above_hull_meV_per_atom": 172, "cohesive_energy_eV_per_atom": 4.3, "band_gap_eV": 0.0, "states_at_fermi_level_per_eV_per_atom": 0.28, "unenhanced_sommerfeld_coefficient_mJ_per_K2_per_mol_of_atoms": 0.66, "density_g_per_cm3": 4.43, "volume_Å3_per_atom": 16.79, "magnetic_order": "antiferromagnetic", "kind_of_order_is_decided_in_this_method": false, "net_moment_μB_per_formula_unit": 0.0, "dimensions_of_bonding": 2, "is_polar": false, "nearest_neighbours_Å": {"Co–S": 2.18, "Ni–S": 2.22, "Mn–S": 2.31}, "neighbours": {"Ni": "4 S (1 at 2.22, 2 at 2.24 and 1 at 2.36 Å), 2 Ni at 2.52 Å and 3 Mn at 2.66 Å [NiS₄ tetrahedron, angles 96 to 117°]", "Co": "4 S (1 at 2.18 and 3 at 2.23 Å), 2 Co at 2.53 Å and 2 Mn at 2.70 Å [CoS₄ tetrahedron, angles 101 to 112°]", "Mn": "5 S (1 at 2.31, 2 at 2.42 and 2 at 2.52 Å), 3 Ni at 2.66 Å and 2 Co at 2.70 Å", "S1": "3 Co at 2.23 Å and 1 Mn at 2.31 Å", "S2": "3 Ni (2 at 2.24 and 1 at 2.36 Å) and 2 Mn at 2.52 Å", "S3": "1 Co at 2.18 Å, 1 Ni at 2.22 Å and 2 Mn at 2.42 Å"}, "shortest_distances_of_other_pairs_Å": {"Mn–Mn": 3.44, "Ni–Co": 3.89}, "lowest_mixture_of_other_formulas": [{"formula": "Co3S4", "space_group": "Fd-3m", "share_of_atoms": 0.389, "formation_energy_eV_per_atom": -0.559, "structure_is_from": "the Materials Project"}, {"formula": "MnS", "space_group": "F-43m", "share_of_atoms": 0.333, "formation_energy_eV_per_atom": -1.103, "structure_is_from": "the Materials Project"}, {"formula": "Ni3S2", "space_group": "R32", "share_of_atoms": 0.278, "formation_energy_eV_per_atom": -0.445, "structure_is_from": "the Materials Project"}], "energy_above_that_mixture_meV_per_atom": 172}, "notes_on_the_results": {"notes": ["Through its 4 S, Ni shares edges with 2 Ni and 3 Mn, and corners with 2 Ni (Ni–S–Ni 100°), 1 Co and 2 Mn. Through its 4 S, Co shares edges with 2 Co and 2 Mn, and corners with 1 Ni, 2 Co (Co–S–Co 101°) and 1 Mn. Through its 5 S, Mn shares edges with 3 Ni, 2 Co and 2 Mn, and corners with 2 Ni and 1 Co.", "The strongest bonds, judged by their lengths, form layers, and the shortest contact between those is S–S at 3.46 Å.", "The formation energy is relative to ferromagnetic fcc Ni, ferromagnetic fcc Co (lower in r²SCAN+rVV10 than its usual form), antiferromagnetic δ-Mn (lower in r²SCAN+rVV10 than its usual form) and orthorhombic S₈.", "The MnS in the mixture lies 13 meV per atom below its usual form, which is in space group Fm-3m (COD 9008675).", "The magnetic order is undecided, since the lowest states are too close to rank with confidence.", "It has no gap, as the valence and conduction bands overlap, by at least 0.66 eV."]}, "run_times": {"relaxation_and_ground_state": ["The learned potential PET-OMat, first guess at the structure, which DFT may not use (12 atoms): 12 s on 4 vCPUs (AMD EPYC).", "r²SCAN+rVV10 single point (12 atoms, 48 k-points, spin-polarised): 5.2 min on 4 vCPUs (AMD EPYC).", "r²SCAN+rVV10 relaxation, 6 runs (spin-polarised): from 27 s (12 atoms, 432 k-points, 3 steps) to 69 s (12 atoms, 192 k-points, 10 steps) on 16 vCPUs (AMD EPYC), summing to 4.6 min.", "r²SCAN+rVV10 single point, 50 runs (spin-polarised, light settings): from 7 s (12 atoms, 180 k-points) to 52 s (24 atoms, 90 k-points) on 16 vCPUs (AMD EPYC), summing to 18 min.", "r²SCAN+rVV10 single point with band energies, 3 runs (24 atoms, 216 k-points, spin-polarised): from 37 s (bands at 10 k-points) to 96 s (bands at 183 k-points) on 16 vCPUs (AMD EPYC), summing to 3.0 min.", "Together these used 7.1 vCPU-hours."]}}